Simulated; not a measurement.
{"formula": "C12H32Cl2MgN4O6", "space_group": "P-1", "property": "relaxed structure and formation energy", "method": {"name": "r²SCAN+rVV10", "program": "dft", "known_error": "On molecular and organic crystals with hydrogen in our tests, none with a Hubbard U, it put 14 formation energies 0.1 eV per atom below their measured enthalpies, and made volumes 5% too small, on average. Its competing phases and elements may have used any of our builds. Put on one zero, their energies agreed within 0.13 meV per atom in nine of ten, but about one magnetic run in fifty ended in another state."}, "notes": ["The hull is built from a list of measured and predicted phases of these elements, in the same method. Most of those were relaxed by a learned potential and then loosely by DFT, which in a few left the potential's cell as it was.", "The formation energy leaves out zero-point energy, which matters with so much hydrogen.", "The cohesive energy is relative to free atoms, and not to free molecules.", "An organic compound can lie far above the hull and still keep, since its bonds change only over high barriers.", "The groups are judged by their atoms' distances, and leave out bonds to metals.", "A label such as N1 counts that element's sites, in the structure's order.", "The formation energy is relative to N₂ molecules, H₂ molecules, hcp Mg, graphite, O₂ molecules and Cl₂ molecules.", "Our list of phases has no other structure of this formula, so none was compared.", "In a crystal of molecules, the gap in r²SCAN+rVV10 was typically 35 to 45% narrower than by G₀W₀ in our tests."], "structure": {"cell": {"a": 7.847, "b": 7.966, "c": 8.748, "alpha": 90.56, "beta": 90.47, "gamma": 111.9}, "sites": [["N", "2i", 0.1028, 0.2206, 0.5593], ["N", "2i", 0.4664, 0.7589, 0.8022], ["H", "2i", 0.0453, 0.8174, 0.6474], ["H", "2i", 0.0648, 0.3571, 0.0861], ["H", "2i", 0.096, 0.8265, 0.2799], ["H", "2i", 0.076, 0.4106, 0.4062], ["H", "2i", 0.1088, 0.7174, 0.0216], ["H", "2i", 0.1271, 0.7202, 0.4936], ["H", "2i", 0.1953, 0.5709, 0.8134], ["H", "2i", 0.2631, 0.1075, 0.4351], ["H", "2i", 0.3125, 0.5666, 0.6415], ["H", "2i", 0.3092, 0.9196, 0.789], ["H", "2i", 0.3489, 0.3466, 0.447], ["H", "2i", 0.362, 0.2187, 0.6108], ["H", "2i", 0.3783, 0.354, 0.0804], ["H", "2i", 0.3691, 0.4771, 0.8115], ["H", "2i", 0.4282, 0.9091, 0.6195], ["H", "2i", 0.4495, 0.961, 0.219], ["Mg", "1a", 0, 0, 0], ["C", "2i", -0.005, 0.2768, 0.4498], ["C", "2i", 0.0365, 0.1623, 0.6963], ["C", "2i", 0.28, 0.2229, 0.5109], ["C", "2i", 0.3276, 0.5831, 0.7659], ["C", "2i", 0.3827, 0.2255, 0.12], ["C", "2i", 0.4374, 0.9165, 0.7447], ["O", "2i", 0.0303, 0.7554, 0.9531], ["O", "2i", 0.1164, 0.102, 0.7919], ["O", "2i", 0.2529, 0.0787, 0.0972], ["Cl", "2i", 0.2567, 0.6061, 0.1741]], "relaxed_in": "r²SCAN+rVV10", "before_relaxation": {"source": "a measured one from the Crystallography Open Database", "space_group": "P-1", "cell": {"a": 8.028, "b": 8.075, "c": 8.837, "alpha": 90.8, "beta": 91.33, "gamma": 111.56}, "sites": [["N", "2i", 0.1076, 0.2184, 0.5657], ["N", "2i", 0.475, 0.7602, 0.807], ["H", "2i", 0.0306, 0.8047, 0.6292], ["H", "2i", 0.046, 0.333, 0.0815], ["H", "2i", 0.074, 0.826, 0.2843], ["H", "2i", 0.0801, 0.3936, 0.4198], ["H", "2i", 0.094, 0.7265, 0.0112], ["H", "2i", 0.0977, 0.7132, 0.4989], ["H", "2i", 0.2295, 0.5759, 0.8233], ["H", "2i", 0.2625, 0.1164, 0.4547], ["H", "2i", 0.3142, 0.5704, 0.6662], ["H", "2i", 0.3298, 0.9138, 0.7974], ["H", "2i", 0.3459, 0.3246, 0.4718], ["H", "2i", 0.3473, 0.2065, 0.6107], ["H", "2i", 0.3638, 0.3329, 0.0934], ["H", "2i", 0.3783, 0.4945, 0.809], ["H", "2i", 0.4304, 0.9123, 0.6478], ["H", "2i", 0.4636, 0.9784, 0.2097], ["Mg", "1a", 0, 0, 0], ["C", "2i", 0.0062, 0.2787, 0.4549], ["C", "2i", 0.0405, 0.161, 0.6989], ["C", "2i", 0.2806, 0.2163, 0.522], ["C", "2i", 0.3375, 0.5853, 0.7735], ["C", "2i", 0.3726, 0.2238, 0.1234], ["C", "2i", 0.4399, 0.9151, 0.7563], ["O", "2i", 0.0296, 0.7575, 0.9556], ["O", "2i", 0.1144, 0.0978, 0.7947], ["O", "2i", 0.2463, 0.0786, 0.1011], ["Cl", "2i", 0.2464, 0.6041, 0.1785]]}}, "values": {"formation_energy_eV_per_atom": -0.518, "energy_above_hull_meV_per_atom": 122, "cohesive_energy_eV_per_atom": 4.17, "band_gap_eV": 4.81, "gap_is_direct": false, "least_direct_gap_eV": 4.83, "density_g_per_cm3": 1.39, "volume_Å3_per_atom": 8.9, "magnetic_order": "none", "covalent_groups_of_non_metals_per_formula_unit": {"C3H7NO": 4, "H2O": 2}, "dimensions_of_bonding": 0, "is_polar": false, "nearest_neighbours_Å": {"H–O": 0.98, "H–C": 1.09, "C–O": 1.24, "N–C": 1.33, "Mg–O": 2.02, "H–Cl": 2.13}, "neighbours": {"N1 and N2": "3 C at 1.33 to 1.45 Å", "H1, H3, H4, H6, H7, H8, H9, H10, H11, H12, H13, H14, H15 and H16": "1 C at 1.09 to 1.10 Å", "H2 and H5": "1 O at 0.98 Å, facing 1 Cl at 2.13 to 2.16 Å (O–H···Cl 174 to 176°)", "Mg": "6 O (2 at 2.02, 2 at 2.08 and 2 at 2.09 Å) [MgO₆ octahedron, angles 86 to 94°]", "C1, C3, C4 and C6": "3 H at 1.09 to 1.10 Å and 1 N at 1.45 Å", "C2 and C5": "1 H at 1.10 Å, 1 O at 1.24 Å and 1 N at 1.33 Å (O–C–N 123 to 124°)", "O1": "2 H at 0.98 Å (106° apart) and 1 Mg at 2.09 Å", "O2 and O3": "1 C at 1.24 Å and 1 Mg at 2.02 to 2.08 Å", "Cl": "2 H at 2.13 and 2.16 Å (82° apart)"}, "lowest_mixture_of_other_formulas": [{"formula": "NH3·H2O", "space_group": "Pbca", "share_of_atoms": 0.246, "formation_energy_eV_per_atom": -0.675}, {"formula": "NH4Cl", "space_group": "P-43m", "share_of_atoms": 0.21, "formation_energy_eV_per_atom": -0.706, "structure_is_from": "the Materials Project"}, {"formula": "CH4", "space_group": "I-43m", "share_of_atoms": 0.175, "formation_energy_eV_per_atom": -0.258, "structure_is_from": "the Materials Project"}, {"formula": "C", "share_of_atoms": 0.175}, {"formula": "H2O", "space_group": "R-3", "share_of_atoms": 0.105, "formation_energy_eV_per_atom": -1.067, "structure_is_from": "the Materials Project"}, {"formula": "Mg(OH)2", "space_group": "P-3m1", "share_of_atoms": 0.088, "formation_energy_eV_per_atom": -1.908, "structure_is_from": "the Materials Project"}], "energy_above_that_mixture_meV_per_atom": 122}, "measured": ["Measured at 113 K: a = 8.028 Å, b = 8.075 Å, c = 8.837 Å, α = 90.80°, β = 91.33° and γ = 111.56° (Reiss et al., Acta Crystallographica E, 2011; COD 2231112). The relaxed volume is 4.7% smaller. In the measured cell, the relaxed fractional coordinates put every atom but H within 0.12 Å of its measured place, and every H within 0.28 Å. A measured place of H is often rough, above all where it was found with X-rays, which hardly see H and put it too near the atom that it is bonded to."], "notes_on_the_results": {"notes": ["DFT reaches this structure both by itself and after a learned potential has taken the relaxation's first steps. No distortion of lower symmetry was looked for, except any that an order of spins or orbitals brings, so the crystal may be unstable against one.", "The strongest bonds, judged by their lengths, form separate MgC₁₂O₆N₄H₃₂ groups and single Cl atoms, and the shortest contact between those is H–Cl at 2.13 Å. Between atoms other than H it is O–Cl at 3.11 Å.", "No moments survive from a start with parallel spins.", "The band gap is indirect, from Γ to the zone-boundary point k = (0.5, 0, 0). The least direct gap lies at the zone-boundary point k = (0.5, 0, 0). Here k is in the reciprocal axes of the conventional cell."]}, "run_times": {"relaxation_and_ground_state": ["The learned potential PET-MAD, first guess at the structure, which DFT may not use (57 atoms): 70 s on 4 vCPUs (AMD EPYC).", "r²SCAN+rVV10 single point, 2 runs (57 atoms, 3×3×3 k-mesh, spin-polarised): 13 to 15 s each on 16 vCPUs (AMD EPYC).", "r²SCAN+rVV10 relaxation, 4 runs (57 atoms): from 13 s (3×3×3 k-mesh, 2 steps) to 32 s (3×3×3 k-mesh, 16 steps) on 16 vCPUs (AMD EPYC), summing to 96 s.", "r²SCAN+rVV10 single point with band energies, 2 runs (57 atoms, 3×3×3 k-mesh): 11 s (bands at 22 k-points) and 22 s (bands at 107 k-points) on 16 vCPUs (AMD EPYC).", "Together these used 47 vCPU-minutes."]}}